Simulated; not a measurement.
{"material": "amorphous B₅₃Si₄₇ oxide", "family": "silicate glasses and oxynitrides", "design": {"base": "Si", "second": "B", "second_percent": 53, "third": null, "third_percent": 0, "fourth": null, "fourth_percent": 0, "nitrogen": 0}, "nominal_atomic_percent": {"B": 19.38, "O": 63.44, "Si": 17.18}, "method": "One cell of this glass, which learned potentials quenched from the melt and DFT then relaxed. One cell's values scatter about the glass's. Springs kept the hot anions from pairing. So fast a quench leaves more disorder than a real glass has, and the composition may really crystallise or unmix. VASP then calculated the cells in r²SCAN+rVV10 at one k-point, without spin. A cell counts as relaxed if no force is over 0.15 eV/Å. A learned potential proposes how the ions follow a strain or a field, and directions in which it slides are pinned. That can leave one cell's modulus a fifth too high. The moduli are Voigt's averages, an upper bound. Neighbours are counted within 1.32 times the cation's usual distance to its three nearest anions, and their means are over the cations. The mean bond length averages each kind of bond's median. The formation energy is from the elements' crystals and molecules, whose runs had their own cutoff and k-meshes, with no correction. The electrons' responses are plain r²SCAN's. The spectrum is of independent electrons on a finer mesh, with the empty bands raised by HSE06's shift. Tauc's line is fitted where α is 30,000 to 200,000 per cm, and no gap is given where it ends well below the cells' lowest transitions. The index is at 633 nm, from ε∞ in a finite field, with that spectrum's dispersion.", "check_against_measurements": {"summary": "Against measurements on dense films and bulk glasses of oxides and oxynitrides, this method's mean error, and its root-mean-square error in a change, were: density 1% low and 5% (45 cases); Young's modulus 18% low and 21% (29 cases); index 1% high and 3% (34 cases); dielectric constant κ 3% low and 37% (76 cases); Tauc gap 13% low and 23% (31 cases, and 1 with no value). Over amorphous materials of all sorts, they were 1% high and 2% for 50 bond lengths, and 1% high and 13% for 53 coordination numbers. No formation energy or thermal conductivity was compared.", "properties": {"density": {"bar": "met", "least_change_taken_as_resolved": "12%"}, "Young's modulus": {"bar": "missed, with an error in a change of 21% (23% among films), against a bar of 11% and 64% for predicting no change", "least_change_taken_as_resolved": "26%"}, "refractive index": {"bar": "missed, with an error in a change of 4.1% among films, against a bar of 3.5% and 19% for predicting no change", "least_change_taken_as_resolved": "7%"}, "dielectric constant κ": {"bar": "missed, with an error in a change of 37% (45% among films), against a bar of 15% and 90% for predicting no change", "least_change_taken_as_resolved": "57%"}, "Tauc gap": {"bar": "missed, with an error in a change of 23%, against a bar of 9% and 39% for predicting no change", "least_change_taken_as_resolved": "26%"}, "mean bond length": {"bar": "missed, with an error in a change of 2.7% among films, against a bar of 2% and 22% for predicting no change", "least_change_taken_as_resolved": "4%"}, "mean coordination number": {"bar": "missed, with an error in a change of 13% (15% among films), against a bar of 10% and 69% for predicting no change", "least_change_taken_as_resolved": "17%"}}}, "atoms_in_the_cell": {"B": 20, "O": 64, "Si": 17}, "density_g_per_cm3": 2.007, "youngs_modulus_gpa": 31.177, "mean_coordination": 3.459, "mean_bond_length_angstrom": 1.502, "formation_energy_ev_per_atom": -2.743, "bulk_modulus_gpa": 16.95, "shear_modulus_gpa": 13.062, "failures": [], "structure_from_the_learned_potential": {"cubic_cell_side_angstrom": 11.26, "positions_angstrom": {"B": [[10.288, 5.121, 5.335], [0.159, 0.501, 5.987], [10.481, 1.575, 0.15], [4.332, 11.114, 4.918], [2.718, 0.559, 10.818], [5.065, 0.895, 10.499], [6.477, 0.214, 3.942], [6.597, 8.098, 0.139], [8.773, 10.51, 8.389], [9.756, 3.745, 0.975], [5.914, 9.327, 4.708], [6.747, 2.595, 5.986], [6.738, 2.464, 3.557], [3.882, 9.358, 7.836], [5.017, 7.121, 4.56], [1.815, 0.684, 2.571], [2.899, 2.352, 1.282], [2.922, 9.774, 2.615], [0.581, 10.71, 0.192], [4.163, 4.802, 8.961]], "O": [[6.222, 3.793, 11.194], [1.64, 11.009, 10.638], [3.939, 0.107, 10.43], [9.279, 0.503, 8.461], [2.819, 11.072, 2.158], [10.404, 1.336, 5.621], [0.175, 7.65, 7.515], [3.905, 9.014, 2.086], [4.395, 3.479, 9.041], [3.382, 5.415, 9.886], [8.789, 4.35, 0.239], [4.63, 6.771, 3.31], [6.74, 7.717, 8.484], [0.774, 6.499, 2.715], [5.746, 2.495, 6.906], [10.878, 8.743, 3.649], [9.64, 3.918, 5.214], [10.614, 2.011, 10.116], [3.183, 0.382, 5.393], [6.435, 3.048, 2.376], [9.991, 2.904, 7.715], [5.557, 1.305, 0.454], [3.997, 3.153, 1.448], [5.96, 9.03, 10.605], [6.473, 3.098, 4.734], [4.683, 5.507, 7.915], [11.154, 5.263, 6.386], [7.435, 5.225, 9.391], [2.274, 5.998, 7.159], [7.649, 7.372, 10.898], [9.241, 7.006, 8.746], [0.299, 10.506, 5.441], [9.506, 9.513, 7.785], [6.091, 7.993, 4.697], [3.922, 6.666, 0.82], [9.905, 2.382, 1.081], [5.643, 1.295, 9.327], [2.107, 9.347, 3.623], [6.159, 7.858, 1.404], [10.107, 6.163, 4.437], [8.111, 2.679, 9.589], [10.637, 4.52, 1.666], [1.101, 0.894, 6.904], [5.104, 9.872, 8.197], [3.736, 8.016, 7.803], [0.672, 0.176, 3.124], [1.919, 7.552, 10.625], [7.318, 1.19, 3.544], [4.711, 9.822, 5.206], [1.134, 7.239, 5.165], [0.557, 9.447, 0.758], [3.489, 1.466, 7.762], [7.546, 10.256, 8.913], [7.996, 2.157, 6.285], [6.855, 10.185, 4.199], [4.359, 6.612, 5.614], [10.917, 8.753, 9.789], [1.669, 5.256, 0.599], [2.597, 1.839, 0.047], [10.852, 0.315, 0.521], [2.826, 10.165, 7.55], [10.889, 6.927, 0.445], [2.055, 2.008, 2.33], [5.158, 0.608, 4.141]], "Si": [[0.462, 8.15, 11.04], [0.327, 5.768, 1.354], [10.255, 8.225, 8.421], [7.771, 6.802, 9.369], [0.878, 6.539, 6.596], [5.549, 2.826, 1.047], [9.47, 2.029, 8.97], [9.558, 2.602, 6.18], [6.324, 9.205, 9.015], [2.64, 0.389, 6.937], [7.632, 3.985, 10.42], [2.736, 6.219, 11.097], [0.047, 7.197, 3.969], [3.789, 6.576, 7.108], [4.646, 7.584, 1.913], [0.627, 10.002, 3.942], [4.861, 2.177, 8.211]]}}, "structure_relaxed_by_dft": {"cubic_cell_side_angstrom": 11.244, "positions_angstrom": {"B": [[10.25, 5.121, 5.319], [0.128, 0.497, 5.991], [10.468, 1.561, 0.165], [4.299, 11.096, 4.909], [2.713, 0.536, 10.813], [5.072, 0.874, 10.507], [6.467, 0.237, 3.974], [6.613, 8.146, 0.116], [8.791, 10.499, 8.305], [9.757, 3.736, 0.997], [5.907, 9.317, 4.728], [6.708, 2.611, 6.001], [6.713, 2.492, 3.571], [3.839, 9.297, 7.784], [5.063, 7.083, 4.548], [1.803, 0.709, 2.577], [2.879, 2.369, 1.266], [2.899, 9.769, 2.611], [0.581, 10.673, 0.204], [4.146, 4.756, 8.961]], "O": [[6.216, 3.803, 11.169], [1.638, 10.965, 10.627], [3.945, 0.085, 10.457], [9.281, 0.511, 8.432], [2.813, 11.078, 2.173], [10.36, 1.335, 5.618], [0.252, 7.607, 7.577], [3.88, 9.002, 2.088], [4.363, 3.43, 9.061], [3.369, 5.397, 9.869], [8.782, 4.329, 0.259], [4.683, 6.777, 3.28], [6.708, 7.682, 8.458], [0.774, 6.526, 2.716], [5.706, 2.482, 6.913], [10.815, 8.748, 3.635], [9.606, 3.916, 5.203], [10.595, 2.003, 10.112], [3.146, 0.373, 5.392], [6.405, 3.061, 2.383], [9.98, 2.918, 7.706], [5.564, 1.316, 0.469], [3.979, 3.178, 1.406], [6.005, 9.084, 10.548], [6.44, 3.124, 4.749], [4.684, 5.451, 7.912], [11.11, 5.274, 6.375], [7.464, 5.22, 9.375], [2.292, 5.919, 7.072], [7.648, 7.384, 10.866], [9.237, 7.03, 8.716], [0.27, 10.491, 5.431], [9.575, 9.513, 7.741], [6.106, 7.987, 4.73], [3.966, 6.678, 0.786], [9.919, 2.374, 1.106], [5.644, 1.255, 9.32], [2.065, 9.341, 3.607], [6.166, 7.931, 1.384], [10.073, 6.158, 4.414], [8.103, 2.671, 9.575], [10.637, 4.52, 1.68], [1.068, 0.876, 6.92], [5.059, 9.821, 8.146], [3.709, 7.953, 7.718], [0.655, 0.199, 3.123], [1.928, 7.538, 10.611], [7.301, 1.219, 3.577], [4.673, 9.794, 5.173], [1.092, 7.265, 5.171], [0.572, 9.415, 0.793], [3.476, 1.403, 7.779], [7.531, 10.228, 8.734], [7.962, 2.183, 6.309], [6.854, 10.199, 4.263], [4.426, 6.51, 5.583], [10.901, 8.762, 9.802], [1.7, 5.255, 0.633], [2.571, 1.822, 0.046], [10.833, 0.293, 0.524], [2.772, 10.103, 7.523], [10.884, 6.897, 0.43], [2.043, 2.032, 2.327], [5.137, 0.622, 4.152]], "Si": [[0.473, 8.135, 11.036], [0.344, 5.764, 1.367], [10.287, 8.226, 8.414], [7.771, 6.802, 9.342], [0.889, 6.518, 6.587], [5.536, 2.844, 1.045], [9.466, 2.028, 8.956], [9.525, 2.608, 6.175], [6.313, 9.197, 8.941], [2.603, 0.359, 6.938], [7.633, 3.98, 10.409], [2.756, 6.21, 11.086], [0.017, 7.209, 3.962], [3.808, 6.5, 7.057], [4.664, 7.603, 1.893], [0.589, 10.001, 3.928], [4.838, 2.138, 8.219]]}}, "run_times": ["melt and quench on the learned potential PET-MAD-S 1.6 (with VASP's single points, to correct its pressure), 4 runs (101 to 104 atoms): 3,390 to 3,725 s each on 4 vCPUs (Intel Xeon).", "r²SCAN+rVV10 relaxation in VASP, 6 runs (96 to 104 atoms): 247 to 1,153 s each on 16 vCPUs (AMD EPYC, Intel Xeon).", "r²SCAN response to a field in VASP, 4 runs (101 to 104 atoms): 919 to 1,781 s each on 16 vCPUs (AMD EPYC).", "r²SCAN response to a field in VASP (again, by damped steps, as the Born charges had missed their sum rule), 3 runs (101 to 104 atoms): 1,245 to 2,632 s each on 16 vCPUs (AMD EPYC, Intel Xeon).", "r²SCAN+rVV10 force constants in VASP, 4 runs (101 to 104 atoms): 441 to 637 s each on 16 vCPUs (AMD EPYC, Intel Xeon).", "r²SCAN+rVV10 elastic constants in VASP, 6 runs (96 to 104 atoms): 636 to 1,100 s each on 16 vCPUs (AMD EPYC, Intel Xeon).", "HSE06 levels in VASP, 4 runs (101 to 104 atoms): 143 to 245 s each on 16 vCPUs (AMD EPYC).", "r²SCAN optical spectrum in VASP, 4 runs (101 to 104 atoms): 465 to 765 s each on 16 vCPUs (AMD EPYC, Intel Xeon).", "melt and quench on the learned potential PET-MAD-S 1.6, 2 runs (96 to 104 atoms): 4,275 to 4,568 s each on 4 vCPUs (AMD EPYC)."]}